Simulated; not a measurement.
{"formula": "Ni3Sn4", "space_group": "C2/m", "property": "phonon-limited electrical resistivity", "method": {"name": "Harmonic phonons and their coupling to the electrons by linear response in r²SCAN, without spin–orbit coupling, and then the Boltzmann equation, whose result our own script scales to the converged plasma energy", "program": "dft", "known_error": "In our tests it gave 0.35 to 1.6 times the measured resistivities of 37 compounds, and typically 0.85 times."}, "notes": ["The mesh of phonons stands for a supercell 12 Å wide. The electrons' smearing of 0.4 eV, with which the phonons were calculated, can hide a weak charge-density wave.", "The resistivity that is given without an axis is the inverse of the conductivity's mean over directions, the mean free path is a mean too, and the plasma energy a root mean square.", "In our tests on 20 superconductors, λ in r²SCAN was typically 1.5 times the value inferred from experiment.", "The remaining notes are on the crystal's structure and ground state.", "r²SCAN puts grey tin, the reference for Sn, about 0.1 eV per atom too far below white tin, the metal (against the real difference in Mehl et al., arXiv:2010.07168). So a metal's formation energy can be about 0.1 eV too high for each Sn atom, as our fit to measured intermetallics also finds, with a wide scatter. That changes its energy above the hull only where elemental Sn is a competing phase."], "caution": "Some of these results are doubtful; see the notes after them.", "structure": {"cell": {"a": 12.181, "b": 4.06, "c": 5.2, "beta": 105.09}, "sites": [["Ni", "2a", 0, 0, 0], ["Ni", "4i", 0.2154, 0, 0.3362], ["Sn", "4i", 0.1722, 0, 0.8126], ["Sn", "4i", 0.4274, 0, 0.6864]], "relaxed_in": "r²SCAN", "starting_structure": "a measured one from the Crystallography Open Database"}, "values": {"resistivity_300K_microohm_cm": 13, "principal_resistivity_300K_microohm_cm": [9.4, 12, 26], "directions_of_principal_resistivity": ["along b", "at 22° to c", "at 37° to a"], "resistivity_rise_300K_percent_per_K": 0.36, "resistivity_77K_microohm_cm": 2.3, "resistivity_of_8nm_wire_along_best_of_three_axes_300K_microohm_cm": 21, "current_weighted_mean_free_path_300K_nm": 12, "drude_lifetime_300K_fs": 15, "electronic_thermal_conductivity_by_wiedemann_franz_300K_W_per_m_K": 56, "plasma_energy_eV": 4.9, "principal_plasma_energy_eV": [3.5, 5.1, 5.8], "directions_of_principal_plasma_energy": ["at 37° to a", "at 22° to c", "along b"], "root_mean_square_fermi_speed_1e6_m_per_s": 0.66, "states_of_both_spins_at_fermi_level_per_eV_per_atom": 0.38, "electron_phonon_coupling_lambda": 0.26, "transport_electron_phonon_coupling": 0.27, "phonon_energy_below_which_half_of_the_transport_coupling_lies_meV": 15, "phonon_energy_below_which_half_of_the_resistivity_at_77K_lies_meV": 14}, "measured": ["The measured resistivity is 28.5 μΩ cm, at room temperature (quoted by Siewert et al., NIST's database for solder properties, 2002).", "A measured resistivity includes scattering by defects, and in a magnet by spins.", "Measured: resistivity 28.5 μΩ cm (monoclinic)."], "ground_state": {"method": "r²SCAN", "program": "dft", "energy_above_hull_meV_per_atom": 7, "magnetic_order": "none"}, "notes_on_the_results": {"notes": ["In μΩ cm, the resistivity is 1207 times the transport coupling, λ_tr, over the square of the plasma energy in eV, times 0.97 for how fully 300 K excites the phonons, and times 0.99 for the rest: the current favours the states that scatter least, and the bands change within kT of the Fermi level. The rise with temperature and the value at 77 K are by Ziman's formula, which at 77 K lay 10 to 80% above the full Boltzmann equation in our tests.", "The wire is a square one along b, the best of three directions at right angles, whose walls scatter every electron diffusely. Wires in other directions may differ: in our two tests on cubic metals, they gave up to 7% more in NiAl, and about twice as much in ReO₃.", "The mean free path isn't scaled to the converged plasma energy, and its convergence with the mesh for the Fermi surface wasn't checked. With an eighth of the points on the mesh for the Fermi surface, the resistivity comes out 2% higher, and changes by up to 4% along single directions, and the wire's differs by 1%. The full mesh's density of states is within 3% of the converged one. The phonons' own mesh wasn't refined. The phonons were calculated directly at none of the wavevectors that would double the primitive cell, so an instability there could be missed."]}, "run_times": {"this_property": ["r²SCAN single point (7 atoms, 80 k-points): 7 s on 4 vCPUs (AMD EPYC).", "r²SCAN single point (7 atoms, 768 k-points): 9 s on 16 vCPUs (AMD EPYC).", "r²SCAN relaxation (7 atoms, 315 k-points, 2 steps): 8 s on 16 vCPUs (AMD EPYC).", "r²SCAN DFPT electron–phonon coupling with its ground state, Boltzmann resistivity and Eliashberg equations (7 atoms, 405 k-points, 15-point q-mesh, 7,680-point fine k- and q-mesh): 2.1 h on 60 vCPUs (Intel Xeon).", "Together these used 126 vCPU-hours."]}}